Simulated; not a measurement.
{"formula": "AlSe", "space_group": "P-6m2", "property": "spin–orbit splittings at the band edges", "method": {"name": "r²SCAN with spin–orbit coupling", "program": "dft", "known_error": "In our tests on 11 semiconductors with no atom heavier than tellurium, r²SCAN's split-off energies were typically 5% under the measured ones (in Carrier and Wei, arXiv:cond-mat/0403409), while its gaps are usually too narrow, and its spin splittings have had only one test against measurement (Sakano et al., arXiv:1205.3005)."}, "notes": ["The bands, and so the gap, were made self-consistent with spin–orbit coupling, with no atom moved.", "The remaining notes are on the crystal's structure and ground state.", "The gap in r²SCAN+rVV10 is typically 20 to 30% too narrow, by our tests."], "structure": {"cell": {"a": 3.747, "c": 16.442}, "sites": [["Al", "2g", 0, 0, 0.0784], ["Al", "2h", "1/3", "2/3", 0.4216], ["Se", "2g", 0, 0, 0.352], ["Se", "2i", "2/3", "1/3", 0.148]], "relaxed_in": "r²SCAN+rVV10", "starting_structure": "a calculated one from the Alexandria database"}, "values": {"r²SCAN_gap_without_the_coupling_eV": 1.55, "r²SCAN_gap_with_the_coupling_eV": 1.54, "valence_top_at": "Γ", "conduction_bottom_at": "M", "valence_spin_splitting_meV": 0, "valence_spin_splitting_coefficient_α_eV_Å": "under 0.05", "conduction_spin_splitting_meV": 0, "conduction_spin_splitting_coefficient_α_eV_Å": "under 0.05"}, "ground_state": {"method": "r²SCAN+rVV10", "program": "dft", "energy_above_hull_meV_per_atom": 11, "magnetic_order": "none"}, "notes_on_the_results": {"notes": ["Without the coupling, neither edge is a threefold level that lies clear of the other bands, so no split-off energy is given.", "Spins at the valence edge: the band's two branches lie within 1 meV of each other. Near Γ they have no splitting that is linear in k, or one with a coefficient under 0.05 eV Å.", "Spins at the conduction edge: the band's two branches lie within 1 meV of each other. Near M they have no splitting that is linear in k, or one with a coefficient under 0.05 eV Å. The fit gives about 0.040, which is too small to be resolved here."]}, "run_times": {"this_property": ["r²SCAN single point, 2 runs (8 atoms): 8 s (72 k-points) and 11 s (300 k-points) on 4 vCPUs (AMD EPYC).", "r²SCAN single point with band energies, 2 runs (8 atoms, 72 k-points): 11 s (bands at 22 k-points) and 15 s (bands at 56 k-points) on 4 vCPUs (AMD EPYC).", "r²SCAN+SOC single point with band energies (8 atoms, 72 k-points, with a search for the band edges over many further k-points): 16 s on 16 vCPUs (AMD EPYC).", "Together these used 7.3 vCPU-minutes."]}}